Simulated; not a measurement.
{"formula": "ZrTi2Ni4As4", "space_group": "Pm", "property": "plasma frequency and Fermi velocity", "method": {"name": "r²SCAN", "program": "The DFT code and BoltzTraP2 26.3.1", "known_error": "In our tests on 28 metals, its plasma frequencies missed the measured ones by 13% in the median and were mostly too high, most of all in the magnets Fe and FeSn, at 1.7 and 2.6 times the measured."}, "notes": ["BoltzTraP2 interpolated the bands from 900 irreducible k-points. The sums over the Fermi surface are at 300 K, without spin–orbit coupling. The plasma frequency is Drude's, unscreened. All electrons are taken to have one mean free path λ, which isn't calculated. Correlations that make electrons heavier are left out."], "caution": "Some of these results are doubtful; see the notes after them.", "values": {"plasma_frequency_eV": 0.94, "rms_fermi_velocity_1e5_m_per_s": 1.67, "resistivity_times_mean_free_path_1e-16_ohm_m2": 104, "lowest_plasma_frequency_eV": 0.72, "highest_plasma_frequency_eV": 1.12, "resistivity_times_mean_free_path_along_best_axis_1e-16_ohm_m2": 78.2, "resistivity_times_mean_free_path_along_worst_axis_1e-16_ohm_m2": 163}, "structure": {"cell": {"a": 6.22, "b": 3.734, "c": 7.109, "beta": 89.92}, "sites": [["Zr", "1a", 0, 0, 0], ["Ti", "1b", 0.0596, 0.5, 0.3778], ["Ti", "1b", 0.5481, 0.5, 0.504], ["Ni", "1a", 0.3826, 0, 0.2506], ["Ni", "1a", 0.8928, 0, 0.6283], ["Ni", "1b", 0.1497, 0.5, 0.7438], ["Ni", "1b", 0.6725, 0.5, 0.131], ["As", "1a", 0.2766, 0, 0.5785], ["As", "1a", 0.7647, 0, 0.3203], ["As", "1b", 0.3024, 0.5, 0.0635], ["As", "1b", 0.7534, 0.5, 0.8044]], "relaxed_in": "r²SCAN", "starting_structure": "a calculated one from the Open Quantum Materials Database"}, "ground_state": {"method": "r²SCAN", "program": "dft", "energy_above_hull_meV_per_atom": 14, "magnetic_order": "none"}, "notes_on_the_results": {"notes": ["The plasma frequency is 1.12 eV along b, 0.95 at 11° from [101] and 0.72 at 19° from [10−1], with a root mean square of 0.94. On their own k-mesh, these sums have 0.18 states per eV and atom at the Fermi level.", "The resistivity times λ is 78.2 × 10⁻¹⁶ Ω m² along b, 101 at 9° from [101] and 163 at 17° from [10−1], with a harmonic mean of 104.", "In this method it has few carriers, whose number rests on a slight overlap of the bands, so these figures are only rough."]}, "run_times": {"this_property": ["r²SCAN single point with band energies, 5 runs (11 atoms, 280 k-points): from 21 s (bands at 130 k-points) to 53 s (bands at 900 k-points) on 16 vCPUs (AMD EPYC), summing to 2.8 min.", "BoltzTraP2, band interpolation and Boltzmann transport, 3 runs (11 atoms, 5 bands): from 3 s (130 irreducible k-points) to 5 s (900 irreducible k-points) on 4 vCPUs (Intel Xeon), summing to 11 s.", "Together these used 45 vCPU-minutes."]}}